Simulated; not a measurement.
{"formula": "Ir5GaAl4", "space_group": "P4/mmm", "property": "relaxed structure and formation energy", "method": {"name": "r²SCAN", "program": "our DFT code", "known_error": "On alloys and other crystals with few anions or none in our tests, it missed measured formation enthalpies by 0.05 eV per atom and volumes by 1.5% on average. Its competing phases and elements may have used any of our builds. Put on one zero, their energies agreed within 0.13 meV per atom in nine of ten, but about one magnetic run in fifty ended in another state."}, "notes": ["A learned potential took the relaxation's first steps, and DFT finished it. No distortion of lower symmetry was looked for, except any that an order of spins or orbitals brings, so the crystal may be unstable against one.", "The values with spin–orbit coupling rest on a further run, with no atom moved. All the others leave it out. In our tests on six compounds, our DFT code and VASP differed by 0.01 eV per atom on average in the coupling's effect on the formation energy.", "The hull is built from a list of measured and predicted phases of these elements, in the same method. Most of those were relaxed by a learned potential and then loosely by DFT, which in a few left the potential's cell as it was.", "In our tests the cohesive energies of 22 transition metals missed by 0.4 eV per atom on average, and a compound carries its elements' errors in proportion.", "The states at the Fermi level are averaged over about 0.1 eV.", "A label such as Ir1 counts that element's sites, in the structure's order.", "The formation energy is relative to fcc Ir, α-Ga and fcc Al.", "Our list of phases has no other structure of this formula, so none was compared."], "values": {"formation_energy_eV_per_atom": -0.913, "energy_above_hull_meV_per_atom": 5, "cohesive_energy_eV_per_atom": 6.2, "band_gap_eV": 0.0, "states_at_fermi_level_per_eV_per_atom": 0.21, "unenhanced_sommerfeld_coefficient_mJ_per_K2_per_mol_of_atoms": 0.48, "density_g_per_cm3": 14.02, "volume_Å3_per_atom": 13.49, "magnetic_order": "none", "formation_energy_with_spin_orbit_eV_per_atom": -0.885, "band_gap_with_spin_orbit_eV": 0.0, "states_at_fermi_level_with_spin_orbit_per_eV_per_atom": 0.2, "dimensions_of_bonding": 3, "is_polar": false, "nearest_neighbours_Å": {"Ir–Al": 2.59, "Ir–Ga": 2.61}, "neighbours": {"Ir1": "8 Al at 2.59 Å and 6 Ir (2 at 2.99 and 4 at 3.00 Å)", "Ir2": "8 Al at 2.59 Å and 6 Ir (2 at 2.99 and 4 at 3.00 Å)", "Ir3": "4 Al at 2.59 Å, 4 Ga at 2.61 Å and 6 Ir (1 at 2.99, 4 at 3.00 and 1 at 3.04 Å)", "Ga": "8 Ir at 2.61 Å, 4 Ga at 3.00 Å and 2 Al at 3.02 Å", "Al1": "8 Ir at 2.59 Å and 6 Al (2 at 2.99 and 4 at 3.00 Å)", "Al2": "8 Ir at 2.59 Å, 5 Al (1 at 2.99 and 4 at 3.00 Å) and 1 Ga at 3.02 Å"}, "lowest_mixture_of_other_formulas": [{"formula": "IrAl", "space_group": "Pm-3m", "share_of_atoms": 0.8, "formation_energy_eV_per_atom": -1.037, "structure_is_from": "the Materials Project"}, {"formula": "IrGa", "space_group": "C2/m", "share_of_atoms": 0.2, "formation_energy_eV_per_atom": -0.441, "structure_is_by_analogy": true}], "energy_above_that_mixture_meV_per_atom": 5}, "structure": {"cell": {"a": 2.999, "c": 15.003}, "sites": [["Ir", "1a", 0, 0, 0], ["Ir", "2g", 0, 0, 0.1993], ["Ir", "2g", 0, 0, 0.3986], ["Ga", "1d", 0.5, 0.5, 0.5], ["Al", "2h", 0.5, 0.5, 0.0997], ["Al", "2h", 0.5, 0.5, 0.2989]], "relaxed_in": "r²SCAN", "before_relaxation": {"source": "a calculated one from the Alexandria database", "space_group": "P4/mmm", "cell": {"a": 2.968, "c": 15.779}, "sites": [["Ir", "1a", 0, 0, 0], ["Ir", "2g", 0, 0, 0.1967], ["Ir", "2g", 0, 0, 0.395], ["Ga", "1d", 0.5, 0.5, 0.5], ["Al", "2h", 0.5, 0.5, 0.0989], ["Al", "2h", 0.5, 0.5, 0.2972]]}}, "notes_on_the_results": {"notes": ["The IrGa in the mixture lies 11 meV per atom below a measured form, which is in space group Pm-3m (COD 1523837).", "The relaxed crystal is itself among the listed phases, one from OQMD.", "No lower state came from starting with parallel spins.", "Its electrons could fill whole bands, but these overlap the next by at least 0.77 eV."]}, "run_times": {"relaxation_and_ground_state": ["The learned potential PET-MAD, first guess at the structure, which DFT may not use (10 atoms): 15 s on 4 vCPUs (AMD EPYC).", "Our DFT code, r²SCAN single point, 5 runs (10 atoms): from 7 s (288 k-points, light settings) to 18 s (288 k-points, spin-polarised, light settings) on 4 vCPUs (AMD EPYC), summing to 57 s.", "Our DFT code, r²SCAN relaxation (10 atoms, 288 k-points, 4 steps): 16 s on 4 vCPUs (AMD EPYC).", "Our DFT code, r²SCAN relaxation (10 atoms, 676 k-points, 4 steps): 9 s on 16 vCPUs (AMD EPYC).", "Our DFT code, r²SCAN single point with band energies (10 atoms, 324 k-points, bands at 169 k-points): 9 s on 16 vCPUs (AMD EPYC).", "Our DFT code, r²SCAN single point with density of states (10 atoms, 162 k-points, 1,296-point k-mesh for the density of states): 16 s on 4 vCPUs (AMD EPYC).", "Our DFT code, r²SCAN+SOC single point with density of states (10 atoms, 162 k-points, 1,296-point k-mesh for the density of states): 21 s on 16 vCPUs (AMD EPYC).", "Together these used 17 vCPU-minutes."]}}